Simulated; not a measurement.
{"formula": "YTa6C3S6", "space_group": "C2/m", "property": "surface energy and work function", "of": {"face": "(1 0 1)", "termination": "3 S, with YTa6C3 at 0.29 Å beneath it as cut"}, "method": {"name": "r²SCAN on a slab", "program": "dft", "known_error": "In our r²SCAN tests, work functions were 0.2 eV too low on average and up to 0.7 (37 faces of 16 crystals), and five elements' mean surface energies within 21% of measurement; compounds' are untested."}, "notes": ["The surface stress is rough: in our test on one face of a metal, it went from 0.8 to 1.9 N/m with the mesh and the thickness.", "The slab is bare and stoichiometric. A learned potential (PET-OMat) chose its cut and starting positions, from which r²SCAN relaxed it. A reconstruction may have been missed, and no other thickness was tried.", "The values leave out spin–orbit coupling."], "structure": {"cell": {"a": 5.779, "b": 10.008, "c": 9.464, "beta": 101.73}, "sites": [["Y", "2a", 0, 0, 0], ["Ta", "4i", 0.1272, 0, 0.3808], ["Ta", "8j", 0.1267, 0.3333, 0.3801], ["C", "2d", 0, 0.5, 0.5], ["C", "4h", 0, 0.1671, 0.5], ["S", "4i", 0.2709, 0, 0.7985], ["S", "8j", 0.2362, 0.169, 0.2016]], "relaxed_in": "r²SCAN", "starting_structure": "a guess, made by putting other elements into another crystal's structure, and relaxing or resizing it with learned potentials", "slab": {"atoms": 80, "thickness_A": 11.1, "surface_cell": {"a": 10.01, "b": 12.05, "gamma": 90.0}}}, "values": {"surface_energy_J_per_m2": 1.01, "work_function_eV": 3.82, "tensile_surface_stress_averaged_over_directions_N_per_m": 2.0, "outer_atoms_move_out_from_slab_middle_A": {"S": 0.08}}, "ground_state": {"method": "r²SCAN", "program": "dft", "energy_above_hull_meV_per_atom": 9, "magnetic_order": "none"}, "notes_on_the_results": {"notes": ["The cut breaks 5.0 Ta–C (2.22 Å), 5.0 Ta–S (2.53 to 2.57 Å), 5.0 Ta–Ta (2.94 Å) and 3.3 Y–S (2.70 Å) bonds per nm², for the two new faces together."]}, "run_times": {"this_property": ["The learned potential PET-OMat, first guess at the structure, which DFT may not use (16 atoms): 11 s on 4 vCPUs (AMD EPYC).", "The learned potential PET-OMat, screening and relaxations of candidate slabs, 3 runs (at most 112 atoms): from 56 s (1 face) to 4.5 min (16 faces) on 16 vCPUs (Intel Xeon), summing to 6.7 min.", "r²SCAN relaxation in a fixed cell, 3 runs (cell with vacuum): from 37 s (48 atoms, 28 k-points, 7 steps) to 3.2 min (64 atoms, 28 k-points, 6 steps) on 16 vCPUs, summing to 5.6 min.", "r²SCAN single point, 6 runs: from 29 s (16 atoms, 780 k-points) to 4.8 min (64 atoms, 60 k-points, cell with vacuum) on 16 vCPUs, summing to 10 min.", "Together these used 6.0 vCPU-hours.", "These runs were for 3 cuts of its faces together."]}}